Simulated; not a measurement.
{"formula": "MnPd3Pt3", "space_group": "R-3", "property": "relaxed structure and formation energy", "method": {"name": "r²SCAN", "program": "dft", "known_error": "On magnetic metals in our tests, it missed measured formation enthalpies by 0.08 eV per atom and volumes by 2% on average. Its competing phases and elements may have used any of our builds. Put on one zero, their energies agreed within 0.13 meV per atom in nine of ten, but about one magnetic run in fifty ended in another state."}, "notes": ["A learned potential took the relaxation's first steps, and DFT finished it. No distortion of lower symmetry was looked for, except any that an order of spins or orbitals brings, so the crystal may be unstable against one.", "The values with spin–orbit coupling rest on a further run, with no atom moved and the spins started along c. All the others leave it out.", "The hull is built from a list of measured and predicted phases of these elements, in the same method. Most of those were relaxed by a learned potential and then loosely by DFT, which in a few left the potential's cell as it was.", "In our tests the cohesive energies of 22 transition metals missed by 0.4 eV per atom on average, and a compound carries its elements' errors in proportion.", "The states at the Fermi level are averaged over about 0.1 eV.", "The formation energy is relative to antiferromagnetic δ-Mn (lower in r²SCAN than its usual form), fcc Pd (ferromagnetic in r²SCAN, unlike the real metal; the moments lower that metal by about 10 meV per Pd atom) and fcc Pt.", "Our list of phases has no other structure of this formula, so none was compared.", "r²SCAN can give a metal moments that are too large, or that the real one lacks, and can choose the wrong order."], "structure": {"cell": {"a": 7.326, "c": 13.553}, "sites": [["Mn", "6c", 0, 0, 0.2478], ["Pd", "18f", 0.0487, 0.2388, 0.4167], ["Pt", "18f", 0.0508, 0.2413, 0.9169]], "relaxed_in": "r²SCAN", "before_relaxation": {"source": "a calculated one from the Alexandria database", "space_group": "R-3", "cell": {"a": 7.37, "c": 13.67}, "sites": [["Mn", "6c", 0, 0, 0.2479], ["Pd", "18f", 0.0488, 0.2391, 0.4165], ["Pt", "18f", 0.0506, 0.241, 0.9167]]}}, "values": {"formation_energy_eV_per_atom": -0.259, "energy_above_hull_meV_per_atom": 35, "cohesive_energy_eV_per_atom": 4.91, "band_gap_eV": 0.0, "states_at_fermi_level_per_eV_per_atom": 1.16, "unenhanced_sommerfeld_coefficient_mJ_per_K2_per_mol_of_atoms": 2.74, "density_g_per_cm3": 15.17, "volume_Å3_per_atom": 15.0, "magnetic_order": "antiferromagnetic", "kind_of_order_is_decided_in_this_method": true, "net_moment_μB_per_formula_unit": 0.0, "formation_energy_with_spin_orbit_eV_per_atom": -0.255, "band_gap_with_spin_orbit_eV": 0.0, "states_at_fermi_level_with_spin_orbit_per_eV_per_atom": 1.08, "dimensions_of_bonding": 3, "is_polar": false, "nearest_neighbours_Å": {"Mn–Pt": 2.75, "Pd–Pt": 2.75, "Pt–Pt": 2.75}, "neighbours": {"Mn": "6 Pt (3 at 2.75 and 3 at 2.76 Å) and 6 Pd (3 at 2.76 and 3 at 2.79 Å) [cuboctahedron]", "Pd": "5 Pt at 2.75 to 2.79 Å, 5 Pd (1 at 2.76 and 4 at 2.77 Å) and 2 Mn at 2.76 and 2.79 Å [cuboctahedron]", "Pt": "5 Pt (1 at 2.75, 2 at 2.77 and 2 at 2.80 Å), 2 Mn at 2.75 and 2.76 Å and 5 Pd at 2.75 to 2.79 Å [cuboctahedron]"}, "lowest_mixture_of_other_formulas": [{"formula": "MnPt3", "space_group": "Pm-3m", "share_of_atoms": 0.571, "formation_energy_eV_per_atom": -0.515, "structure_is_from": "the Materials Project"}, {"formula": "Pd", "share_of_atoms": 0.429}], "energy_above_that_mixture_meV_per_atom": 35}, "run_times": {"relaxation_and_ground_state": ["The learned potential PET-OMat, first guess at the structure, which DFT may not use (14 atoms): 9 s on 4 vCPUs (AMD EPYC).", "r²SCAN single point (14 atoms, 50 k-points, spin-polarised): 9 s on 4 vCPUs (AMD EPYC).", "r²SCAN single point, 12 runs (spin-polarised): from 10 s (14 atoms, 162 k-points, light settings) to 80 s (28 atoms, 224 k-points) on 16 vCPUs (AMD EPYC), summing to 6.9 min.", "r²SCAN relaxation, 2 runs (spin-polarised): 26 s (14 atoms, 175 k-points, 5 steps) and 91 s (28 atoms, 90 k-points, 4 steps) on 16 vCPUs.", "r²SCAN single point with band energies, 2 runs (28 atoms, 224 k-points, spin-polarised): 2.7 min (bands at 160 k-points) and 3.0 min (bands at 159 k-points) on 16 vCPUs (AMD EPYC).", "r²SCAN single point with density of states (28 atoms, 48 k-points, 384-point k-mesh for the density of states, spin-polarised): 2.4 min on 16 vCPUs (Intel Xeon).", "r²SCAN+SOC single point with density of states (28 atoms, 48 k-points, 384-point k-mesh for the density of states): 6.3 min on 16 vCPUs (AMD EPYC).", "Together these used 6.2 vCPU-hours."]}}